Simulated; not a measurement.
{"formula": "Mn2PdN", "space_group": "Pmmn", "property": "orbital make-up of the electronic states", "method": {"name": "r²SCAN, with Löwdin's projections of the states", "program": "our DFT code", "known_error": "In our tests on 61 crystals, our DFT code and VASP agreed within 0.05 eV on a centre and 1 point on a share nine times in ten, but another choice of orbitals often changes a share by 10 to 60% of itself, and typically moves a centre by 0.1 eV, or by 0.3 for an early metal's d and 0.7 for a metal's p."}, "notes": ["Our DFT code projects the states on free atoms' orbitals, made orthogonal by Löwdin's method, and our own script averages over energy, so counts and shares are approximate.", "A shell's centre is the mean energy of the middle 80% of its filled states, over all its element's atoms, and its marks are the means around their 10% and 90% points. Its count includes its share of the bonds, so a formally empty shell has one too.", "What a shell has below the lowest energy that is counted, as in the 2s bands of N, O and F, is left out, so its count can be short.", "Energies are from the Fermi level, and states are counted down to −12 eV. A shell may have gaps between its marks, so its centre is a mean and needn't be a level. Weight in a distant band can pull a mark far out, and the centre too.", "Densities of states are of both spins, and are converged to about 5%, except beside narrow peaks and in dips. Those at the Fermi level are averaged over about 0.1 eV, so beside a steep edge they take in its tail.", "The rest of the states lies in shells that aren't named, such as most elements' outer s, or in no orbital, as between the atoms. Most metals' empty p shells aren't projected on, so their neighbours' counts and shares take in part of that weight.", "The remaining notes are on the crystal's structure and ground state.", "r²SCAN can give a metal moments that are too large, or that the real one lacks, and can choose the wrong order.", "r²SCAN's large moments on Mn made several metals' volumes over 5% too large in our tests."], "caution": "The crystal's structure or ground state is in some doubt; see the notes after the results.", "values": {"filled_shells": {"Mn 3d": {"electrons_per_atom": 5.4, "centre_eV": -3.34, "lower_mark_eV": -6.0, "upper_mark_eV": -1.3}, "Pd 4d": {"electrons_per_atom": 9.4, "centre_eV": -2.82, "lower_mark_eV": -4.5, "upper_mark_eV": -1.2}, "N 2p": {"electrons_per_atom": 4.4, "centre_eV": -5.41, "lower_mark_eV": -7.5, "upper_mark_eV": -1.8}}, "states_at_the_fermi_level_per_eV_per_atom": 0.28, "mean_states_per_eV_per_atom_in_ranges_from_the_fermi_level": {"−1.5 to 0 eV": 0.6, "−0.3 to 0 eV": 0.36, "0 to 0.3 eV": 0.35, "0 to 1.5 eV": 0.41}, "shares_at_the_fermi_level_percent": {"Mn 3d": 47, "N 2p": 17, "Pd 4d": 15, "the rest": 21}, "states_at_the_fermi_level_per_eV_per_atom_of_its_element": {"Mn 3d": 0.26, "Pd 4d": 0.17, "N 2p": 0.19}}, "structure": {"origin_choice": 2, "cell": {"a": 2.898, "b": 4.033, "c": 8.363}, "sites": [["Mn", "2a", 0.25, 0.25, 0.0837], ["Mn", "2a", 0.25, 0.25, 0.7302], ["Pd", "2a", 0.25, 0.25, 0.4113], ["N", "2b", 0.25, 0.75, 0.0922]], "relaxed_in": "r²SCAN", "starting_structure": "a calculated one from the Alexandria database"}, "ground_state": {"method": "r²SCAN", "program": "our DFT code", "energy_above_hull_meV_per_atom": 71, "magnetic_order": "antiferromagnetic"}, "notes_on_the_results": {"notes": ["Within 1.5 eV of the Fermi level the density of states, per eV and atom and averaged over about 0.1 eV, is highest (1.03) at the lower end of that range. Within 1.5 eV of the Fermi level it is lowest (0.27) at +0.05 eV.", "The remaining notes are on the crystal's structure and ground state.", "In its magnetic order, a distortion strains the crystal by up to 1.8% and shifts atoms by up to 0.03 Å, which is averaged out in the structure that is given."]}, "run_times": {"this_property": ["Our DFT code, r²SCAN single point with density of states (16 atoms, 270 k-points, 1,536-point k-mesh for the density of states, spin-polarised): 5.4 min on 16 vCPUs (Intel Xeon)."]}}